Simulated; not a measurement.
{"formula": "BiCrO3", "space_group": "R3c", "property": "magnetic ordering temperature, exchange couplings and magnons", "method": {"name": "r²SCAN+U (U = 1 eV on Cr) fit to collinear orders' energies, with a classical Monte Carlo", "program": "The DFT code and UppASD 6.0.2", "known_error": "On oxides and fluorides with a U it was mostly too low, and came within a quarter of the measured ordering temperature for 7 of 9 in our first test but only 1 of 11 in a second, where it gave 0.1 to 2 times the measured one, and it was far too high for a ferromagnetic iodide."}, "notes": ["The couplings are from the energies of collinear orders, with the relaxed crystal held. 12 runs were made, in cells of up to 20 atoms. The k-meshes have 32 to 64 points.", "The magnons are from linear spin-wave theory without anisotropy.", "The Curie–Weiss temperature is much rougher than an ordering temperature, and can have the wrong sign where couplings compete.", "A coupling's neighbours are the number of such pairs that an atom of its first site has, on average.", "With the same couplings, quantum spins S would have mean-field and Curie–Weiss temperatures (S + 1)/S times as large as these classical ones.", "With a U the couplings and magnons may still be too strong. Classical spins order too low, which can hide that in the temperature.", "The values leave out spin–orbit coupling.", "The remaining notes are on the crystal's structure and ground state.", "In our tests on oxides, the gap in r²SCAN with a U missed measured ones by 0.5 eV on average, and was about as often too wide as too narrow.", "With spin–orbit coupling a gap in r²SCAN+U is usually too narrow, so it needn't be nearer the real one than the gap without.", "r²SCAN+U can choose the wrong magnetic order, or give one to a crystal that really has none."], "structure": {"cell": {"a": 5.522, "c": 13.591}, "sites": [["Bi", "6a", 0, 0, 0], ["Cr", "6a", 0, 0, 0.222], ["O", "18b", 0.1093, 0.3501, 0.295]], "relaxed_in": "r²SCAN+U (U = 1 eV on Cr)", "starting_structure": "a calculated one from the Alexandria database"}, "values": {"neel_temperature_K": 57, "mean_field_temperature_K": 79, "curie_weiss_temperature_K": -81, "model_keeps_the_order": true, "magnon_bandwidth_meV": 15, "fastest_magnon_speed_km_per_s": 4.9, "mean_spins_with_what_they_induce_μB": {"Cr": 3.0}, "chief_couplings": [{"pair": "Cr–Cr", "distance_Å": 3.91, "neighbours": 6, "spins": "opposed", "J_meV": -3.54}, {"pair": "Cr–Cr", "distance_Å": 5.52, "neighbours": 6, "spins": "parallel", "J_meV": 0.12}, {"pair": "Cr–Cr", "distance_Å": 5.54, "neighbours": 6, "spins": "parallel", "J_meV": -0.25}, {"pair": "Cr–Cr", "distance_Å": 6.77, "neighbours": 6, "spins": "opposed", "J_meV": 0.09}, {"pair": "Cr–Cr", "distance_Å": 7.82, "neighbours": 6, "spins": "parallel", "J_meV": 0.09}]}, "measured": ["Measured on CrBiO3 (C2/c): Curie-Weiss temperature -351 K (fitted between 250 and 400 K, from the magnetic susceptibility, on a polycrystal).", "Measured on BiCrO3 (monoclinic, C2/c): Néel temperature 109 K (with weak ferromagnetism).", "Measured on BiCrO3 (C2/c): Néel temperature 110 K (polycrystal, G-type, with weak parasitic ferromagnetism).", "Measured on BiCrO3 (perovskite): Néel temperature 110 K."], "ground_state": {"method": "r²SCAN+U", "program": "dft", "energy_above_hull_meV_per_atom": 18, "magnetic_order": "antiferromagnetic"}, "notes_on_the_results": {"notes": ["They are fitted to E = −Σ J e·e over pairs of unit vectors, so a positive J favours parallel spins. There are 5 couplings, out to 7.8 Å, which take in those of longer bonds. The fit has no separate term for one bond within that reach, at 6.80 Å, so its coupling is either missing or taken in by others. The fit misses the energies by 0.03 meV per spin, where those energies span 21 meV per spin.", "All of one atom's couplings add up to: Cr +20.5 meV. In such a sum each counts as positive where it favours this order. In the model, parallel spins lie 21 meV per spin above this order, with the structure held.", "In the model this order is stable against every small turn, so no spiral, canting or other order lies lower."]}, "run_times": {"this_property": ["r²SCAN+U single point, 9 runs (spin-polarised): from 9 s (10 atoms, 4×4×4 k-mesh) to 48 s (20 atoms, 36 k-points) on 4 vCPUs (Intel Xeon), summing to 3.4 min.", "r²SCAN+U single point, 3 runs (20 atoms, spin-polarised): from 5 s to 14 s (both of those: 32 k-points) on 16 vCPUs, summing to 32 s.", "UppASD, classical Heisenberg Monte Carlo temperature scan with the model's ground state and spin waves (2 spins and 30 couplings per cell, supercells of some thousands of spins): 24 s on 16 vCPUs (AMD EPYC).", "Together these used 29 vCPU-minutes."]}}